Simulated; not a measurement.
{"formula": "VO(PO4)", "space_group": "P4/n", "property": "vacancy", "of": {"defect": "P vacancy", "charge": 0}, "method": {"name": "r²SCAN+rVV10 supercell, relaxed in a fixed cell", "program": "dft", "known_error": "In 25 pure metals the vacancy's energy was 0.3 eV from the measured one on average and up to 1.1 eV off, and five vacancies other than O's in compounds with a gap were 0.2 to 1.1 eV too low; no alloy or metallic compound was checked, and of magnetic compounds only two oxides, whose O vacancies were 0.3 and 0.9 eV too high."}, "notes": ["It is in a supercell of 112 atoms that repeats every 12.0 Å.", "In the compound the chemical potential of P is at most its element's, and wherever it is lower, the vacancy costs less by as much.", "Only the neutral defect was calculated, though in a crystal with a gap a charged one may cost less.", "The remaining notes are on the crystal's structure and ground state.", "In our tests on thirteen oxides of pentavalent V, the gap in r²SCAN was from 13% narrower than the measured one to 30% wider, and more often wider."], "structure": {"origin_choice": 2, "cell": {"a": 6.006, "c": 4.243}, "sites": [["V", "2c", 0.25, 0.25, 0.2957], ["P", "2a", 0.25, 0.75, 0], ["O", "2c", 0.25, 0.25, 0.667], ["O", "8g", 0.05, 0.6961, 0.7903]], "relaxed_in": "r²SCAN+rVV10", "starting_structure": "a calculated one from the Materials Project"}, "values": {"formation_energy_with_its_atom_put_in_its_element_eV": 12.33, "the_same_with_no_atom_moved_eV": 16.28, "element_as": "black P (space group Cmce; measured enthalpies usually start from red P or else from white P, which lies higher)", "change_of_net_moment_muB": 1.0}, "ground_state": {"method": "r²SCAN+rVV10", "program": "dft", "energy_above_hull_meV_per_atom": 0, "magnetic_order": "none"}, "notes_on_the_results": {"notes": ["Relaxing moves the nearest atoms: 4 O by between 0.73 Å inwards and 0.34 Å outwards. That counts only the distance from the site, and the whole move is up to 1.52 Å. The distances that shorten by 0.4 Å or more, to under 3.6 Å, are 2 O–O from 2.50 to 1.33 Å, 1 O–V from 2.67 to 2.24 Å, 1 O–V from 3.64 to 2.91 Å, 1 O–V from 4.23 to 2.97 Å, 1 O–O from 4.15 to 2.73 Å, 1 O–O from 4.60 to 3.40 Å and 1 more, which may include new bonds.", "The crystal's gap in r²SCAN+rVV10 is 2.33 eV, and the vacancy leaves 2.0 electrons in it, about 0.4 eV above the valence band, and 2.0 electrons in it, about 0.8 eV above the valence band, and 1.0 empty states in it, about 1.9 eV above the valence band. Further filled levels lie up to about 0.3 eV above the valence band.", "A learned potential (PET-OMat) gave DFT its first guess. It also pushed the atoms around this vacancy to look for other minima, and the lowest that it reached in that way led DFT to the form that counts. Such a search can miss a still lower one. Five further starting structures for DFT had a new bond or two between the vacancy's anions, or one anion moved into the empty site. Those gave no clearly lower form. Also relaxed: the same site from a starting structure with bonded anions, 0.35 eV higher (its largest move is O's 1.54 Å, its shortest new contact is O–O at 1.32 Å and its highest filled level lies about 0.8 eV above the valence band); the same site from a starting structure with bonded anions, 0.73 eV higher (its largest move is O's 0.84 Å, its shortest new contact is O–O at 1.32 Å and its highest filled level lies about 1.3 eV above the valence band); the same site from a starting structure with bonded anions, 0.79 eV higher (its largest move is O's 0.72 Å, its shortest new contact is O–O at 1.20 Å and its highest filled level lies about 0.7 eV above the valence band); the same site from a starting structure with bonded anions, 2.46 eV higher; the same site from the undistorted crystal, 3.75 eV higher."]}, "run_times": {"this_property": ["The learned potential PET-OMat, relaxations of a supercell with a vacancy (111 atoms, 1 defect position): 1.7 min on 16 vCPUs (AMD EPYC).", "r²SCAN+rVV10 relaxation in a fixed cell, 15 runs (2×2×2 k-mesh): from 23 s (111 atoms, 7 steps) to 5.6 min (111 atoms, spin-polarised, 15 steps) on 16 vCPUs, summing to 36 min.", "r²SCAN+rVV10 single point, 16 runs (111 atoms, spin-polarised): from 21 s to 5.7 min (both of those: 2×2×2 k-mesh) on 16 vCPUs, summing to 27 min.", "r²SCAN+rVV10 single point, 2 runs (14 atoms): 11 s (64 k-points) and 13 s (128 k-points) on 4 vCPUs (Intel Xeon).", "Together these used 17 vCPU-hours.", "Its runs, timed or not, include those on the perfect crystal, but not any shared ones behind its element's energy."]}}